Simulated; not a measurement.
{"material": "amorphous Nb₀.₉Al₀.₁O₂.₄ on Ge", "family": "amorphous insulators on silicon, germanium and other cubic channels", "design": {"channel": "Ge", "host": "Nb", "guest": "Al", "share": 0.1, "nitrogen": 0}, "what": "one cell of amorphous Nb₀.₉Al₀.₁O₂.₄", "formula": "Al3Nb27O72", "method": "Quenched from the melt with the learned potential PET-MAD, which also gave the vibrations, and relaxed with its cell in r²SCAN (our DFT code). The gap with vibrations is from one snapshot, so its difference from the gap at rest is noisy. A gap is at Γ. It passes over one filled level for every 20 anions, and up to as many empty ones that are spread over fewer than ten atoms. The number of empty levels that are passed over is 0 in r²SCAN, 0 in HSE06, and in dielectric-dependent PBE0 0 at rest and 1 in the snapshot. So those four gaps may not all end on the same level. With no empty level passed over in each, and the same filled ones, the gaps would be 3.52, 4.54, 5.23 and 4.78 eV. Our DFT code is version 0.2.0, and VASP is version 6.6.1, in our patched build r10. PET-MAD gives forces in two ways, as the gradient of its energy and by a quicker direct prediction, which needn't agree with it. This cell was quenched with the gradient, and the glasses in the method's own check against measurements with the direct forces. The optical permittivity is from r²SCAN in VASP.", "check_against_measurements": {"summary": "This method failed its check, against internal photoemission from one group on 12 channels and photoemission from seven groups on silicon. Between channels, a change in the insulator's conduction edge over the channel's valence edge was 0.68 eV off (root mean square), where 0.5 was allowed and predicting no change gives 0.70. A change of insulator was 0.69 eV off for electrons, against 0.64, and 0.87 for holes, against 0.92. Without silica, both were about twice as far off as predicting no change. Against internal photoemission, the conduction edges of insulators other than silica lay 0.5 eV too low on silicon, on average, and 0.5 eV too high on germanium. Barriers for holes were 0.7 eV too high on average, and Al₂O₃'s and HfO₂'s on silicon 0.9 to 2.3 eV too high. Nine of the alloy channels weren't compared, SiGe among them. The channel's gap, which the barrier for electrons subtracts, is unchecked, as are the density, the permittivity and the bonds.", "properties": {}}, "caveats": ["By our own rule, a cell is partly crystallised if its cations' strongest Bragg peak is over half a perfect crystal's. Glassy ones have 0.15 to 0.4 of it, and some lie between.", "The hybrid's gaps of these glasses can miss those of real films by about 2 eV either way. Silica's is 9.9 eV against a measured 8.9 (Afanas'ev and Stesmans, 2000)."], "quench_ps": 13.8, "partly_crystallised": false, "density_g_cm3": 3.864, "optical_permittivity_zz": 4.138, "gap_ev": {"r2scan": 3.518, "hse06": 4.544, "dielectric_dependent_pbe0": 5.233, "dielectric_dependent_pbe0_with_vibrations": 5.022}, "cations": {"Al": {"anions_around": 4.333, "median_bond_angstrom": 1.762}, "Nb": {"anions_around": 5.259, "median_bond_angstrom": 1.919}}, "largest_force_left_ev_angstrom": 0.346, "structure_from_learned_potential": {"lattice_angstrom": [[11.836, 0.0, 0.0], [0.0, 11.836, 0.0], [0.0, 0.0, 11.836]], "sites_fractional": [["O", 0.0927, 0.575, 0.2089], ["O", 0.7428, 0.6408, 0.2674], ["O", 0.4047, 0.2399, 0.5038], ["O", 0.8767, 0.9848, 0.0484], ["Nb", 0.7933, 0.9613, 0.1724], ["O", 0.8843, 0.8435, 0.4931], ["O", 0.1891, 0.9008, 0.6707], ["O", 0.6005, 0.8263, 0.4205], ["O", 0.683, 0.9659, 0.8836], ["Nb", 0.8655, 0.9708, 0.8602], ["Al", 0.4534, 0.2048, 0.3595], ["Nb", 0.3362, 0.2665, 0.6345], ["O", 0.5709, 0.4783, 0.8141], ["O", 0.6589, 0.9079, 0.1082], ["Nb", 0.147, 0.0463, 0.752], ["O", 0.9934, 0.1784, 0.2431], ["O", 0.979, 0.032, 0.409], ["Nb", 0.6561, 0.8346, 0.9523], ["O", 0.0832, 0.1961, 0.7966], ["O", 0.2921, 0.6816, 0.0522], ["O", 0.2072, 0.3705, 0.6086], ["O", 0.5497, 0.2983, 0.9764], ["O", 0.5945, 0.2411, 0.404], ["O", 0.2948, 0.924, 0.06], ["Nb", 0.7072, 0.23, 0.508], ["O", 0.2776, 0.6428, 0.5976], ["Nb", 0.2731, 0.5299, 0.9899], ["Nb", 0.2499, 0.5313, 0.6906], ["O", 0.294, 0.1975, 0.0769], ["O", 0.2016, 0.9946, 0.4418], ["O", 0.6464, 0.7168, 0.8298], ["O", 0.9016, 0.5548, 0.0817], ["O", 0.0196, 0.0444, 0.6272], ["O", 0.4446, 0.2263, 0.7565], ["Nb", 0.103, 0.1046, 0.3545], ["Nb", 0.1328, 0.6139, 0.3529], ["O", 0.5602, 0.6467, 0.6187], ["Al", 0.598, 0.6852, 0.4805], ["Nb", 0.9076, 0.6813, 0.9752], ["Nb", 0.3851, 0.8023, 0.0869], ["O", 0.1516, 0.3538, 0.1935], ["O", 0.5025, 0.6118, 0.3974], ["Nb", 0.9382, 0.4814, 0.7219], ["O", 0.9304, 0.6026, 0.8429], ["O", 0.8365, 0.2759, 0.4191], ["Nb", 0.9776, 0.2285, 0.9086], ["Nb", 0.8394, 0.727, 0.3817], ["Nb", 0.4708, 0.9019, 0.3777], ["Nb", 0.2973, 0.312, 0.2032], ["O", 0.1608, 0.0435, 0.2078], ["O", 0.9273, 0.3632, 0.819], ["O", 0.9681, 0.4029, 0.5868], ["O", 0.2271, 0.0404, 0.8851], ["O", 0.8348, 0.9457, 0.7067], ["O", 0.9191, 0.3966, 0.2503], ["O", 0.0306, 0.7462, 0.0163], ["O", 0.0182, 0.9705, 0.8397], ["O", 0.1296, 0.4877, 0.0007], ["O", 0.4813, 0.0536, 0.3684], ["O", 0.1395, 0.7606, 0.4409], ["O", 0.7628, 0.0793, 0.5363], ["O", 0.6765, 0.309, 0.6278], ["Nb", 0.8927, 0.9877, 0.5583], ["Nb", 0.2053, 0.0718, 0.056], ["O", 0.3527, 0.4679, 0.1267], ["Nb", 0.472, 0.3529, 0.8457], ["O", 0.4143, 0.851, 0.2418], ["O", 0.2515, 0.1344, 0.66], ["O", 0.3822, 0.4203, 0.7017], ["O", 0.8305, 0.8186, 0.9086], ["O", 0.5703, 0.4684, 0.2343], ["O", 0.0681, 0.134, 0.0116], ["O", 0.4938, 0.8181, 0.9742], ["O", 0.3439, 0.3915, 0.9227], ["O", 0.662, 0.4794, 0.05], ["O", 0.8546, 0.1373, 0.882], ["O", 0.4825, 0.2624, 0.2098], ["O", 0.7858, 0.5406, 0.6897], ["O", 0.8485, 0.8435, 0.2621], ["O", 0.7795, 0.0925, 0.2597], ["Nb", 0.2224, 0.8637, 0.5225], ["Nb", 0.0074, 0.4501, 0.1324], ["O", 0.734, 0.2809, 0.1595], ["O", 0.1312, 0.4828, 0.43], ["O", 0.3641, 0.4108, 0.3331], ["O", 0.5015, 0.6627, 0.1566], ["Nb", 0.6514, 0.6045, 0.1468], ["O", 0.2887, 0.5862, 0.8384], ["Nb", 0.4205, 0.5463, 0.2832], ["Nb", 0.645, 0.5935, 0.7359], ["O", 0.091, 0.5381, 0.7101], ["Al", 0.0908, 0.3646, 0.513], ["O", 0.7424, 0.6612, 0.4848], ["O", 0.7295, 0.7027, 0.043], ["O", 0.301, 0.1997, 0.3128], ["O", 0.3804, 0.853, 0.499], ["Nb", 0.8575, 0.2438, 0.2669], ["O", 0.9652, 0.3287, 0.0358], ["O", 0.2886, 0.6369, 0.3062], ["O", 0.1026, 0.2356, 0.4409], ["Nb", 0.5969, 0.3433, 0.1264], ["O", 0.9654, 0.6432, 0.3803]]}, "structure_after_r2scan": {"lattice_angstrom": [[11.574, -0.05, -0.076], [-0.05, 11.082, -0.523], [-0.076, -0.523, 12.561]], "sites_fractional": [["O", 0.1243, 0.5753, 0.226], ["O", 0.7686, 0.6105, 0.2395], ["O", 0.37, 0.2295, 0.5168], ["O", 0.7121, 0.958, 0.0606], ["Nb", 0.6993, 0.9642, 0.2033], ["O", 0.8377, 0.8783, 0.453], ["O", 0.1999, 0.8714, 0.6824], ["O", 0.5768, 0.8182, 0.4351], ["O", 0.6597, 0.9429, 0.8455], ["Nb", 0.8214, 0.9757, 0.8109], ["Al", 0.428, 0.2197, 0.387], ["Nb", 0.3128, 0.2376, 0.6474], ["O", 0.5903, 0.4366, 0.7882], ["O", 0.548, 0.9073, 0.2228], ["Nb", 0.1385, 0.0027, 0.7758], ["O", 0.9729, 0.1792, 0.2352], ["O", 0.9675, 0.0696, 0.4065], ["Nb", 0.6589, 0.8159, 0.9362], ["O", 0.1072, 0.1805, 0.8171], ["O", 0.3255, 0.6748, 0.0779], ["O", 0.1971, 0.3651, 0.6234], ["O", 0.5925, 0.2509, 0.9329], ["O", 0.5763, 0.2656, 0.4341], ["O", 0.3079, 0.9178, 0.0822], ["Nb", 0.7143, 0.2938, 0.4989], ["O", 0.3367, 0.6174, 0.6305], ["Nb", 0.3037, 0.5203, 0.0023], ["Nb", 0.2679, 0.5294, 0.7156], ["O", 0.258, 0.1548, 0.07], ["O", 0.1847, 0.0365, 0.4341], ["O", 0.6336, 0.6821, 0.8365], ["O", 0.951, 0.5992, 0.0832], ["O", 0.0358, 0.9871, 0.5896], ["O", 0.4413, 0.1858, 0.7415], ["Nb", 0.1046, 0.1277, 0.3411], ["Nb", 0.1596, 0.628, 0.3681], ["O", 0.5927, 0.6518, 0.6171], ["Al", 0.6135, 0.6802, 0.4847], ["Nb", 0.9364, 0.7276, 0.9864], ["Nb", 0.4086, 0.8138, 0.1321], ["O", 0.1577, 0.3409, 0.1845], ["O", 0.5405, 0.5686, 0.4023], ["Nb", 0.9637, 0.4986, 0.7401], ["O", 0.9794, 0.6302, 0.8716], ["O", 0.8113, 0.3346, 0.3888], ["Nb", 0.9833, 0.2216, 0.9087], ["Nb", 0.8375, 0.7261, 0.353], ["Nb", 0.4544, 0.9078, 0.3863], ["Nb", 0.3038, 0.2825, 0.1818], ["O", 0.1303, 0.0223, 0.2034], ["O", 0.9583, 0.3686, 0.8191], ["O", 0.9643, 0.4149, 0.6019], ["O", 0.211, 0.9766, 0.8984], ["O", 0.8114, 0.9659, 0.668], ["O", 0.9195, 0.4142, 0.2229], ["O", 0.0453, 0.839, 0.0259], ["O", 0.9902, 0.9521, 0.8048], ["O", 0.1562, 0.4779, 0.0103], ["O", 0.4771, 0.0673, 0.3741], ["O", 0.1677, 0.7836, 0.4536], ["O", 0.7879, 0.1553, 0.5459], ["O", 0.6899, 0.418, 0.602], ["Nb", 0.8921, 0.0143, 0.5266], ["Nb", 0.1628, 0.0185, 0.0589], ["O", 0.3583, 0.4506, 0.1435], ["Nb", 0.4924, 0.3172, 0.8357], ["O", 0.3551, 0.8314, 0.2805], ["O", 0.2305, 0.0926, 0.6575], ["O", 0.3704, 0.3892, 0.732], ["O", 0.8326, 0.8308, 0.8984], ["O", 0.5949, 0.4442, 0.2056], ["O", 0.034, 0.1011, 0.0019], ["O", 0.5242, 0.8073, 0.0182], ["O", 0.3919, 0.3777, 0.9422], ["O", 0.64, 0.4764, 0.0205], ["O", 0.8418, 0.141, 0.8634], ["O", 0.4789, 0.2377, 0.1309], ["O", 0.819, 0.5806, 0.7219], ["O", 0.7971, 0.8481, 0.2493], ["O", 0.7409, 0.1156, 0.2729], ["Nb", 0.2028, 0.9209, 0.5417], ["Nb", 0.03, 0.4664, 0.1318], ["O", 0.7481, 0.2616, 0.1195], ["O", 0.1297, 0.5171, 0.4601], ["O", 0.4104, 0.3603, 0.318], ["O", 0.5195, 0.6568, 0.1887], ["Nb", 0.6613, 0.6019, 0.1297], ["O", 0.3068, 0.5794, 0.8642], ["Nb", 0.4546, 0.5182, 0.2851], ["Nb", 0.6603, 0.5614, 0.7144], ["O", 0.1082, 0.57, 0.7122], ["Al", 0.0885, 0.3894, 0.5251], ["O", 0.7599, 0.6559, 0.4578], ["O", 0.7455, 0.709, 0.041], ["O", 0.2911, 0.1846, 0.2994], ["O", 0.3642, 0.9155, 0.5118], ["Nb", 0.842, 0.2604, 0.2488], ["O", 0.9771, 0.3359, 0.0241], ["O", 0.3189, 0.6034, 0.3393], ["O", 0.0974, 0.2757, 0.4206], ["Nb", 0.6033, 0.3179, 0.0821], ["O", 0.9862, 0.6851, 0.3587]]}, "run_times": ["r²SCAN and HSE06 on the channel's crystal in our DFT code (8 atoms): 44 s on 16 vCPUs (Intel Xeon).", "melt and quench of the insulator on the channel with PET-MAD, 10 runs (233 atoms): 970 to 1,464 s each on 16 vCPUs (AMD EPYC).", "r²SCAN relaxation of the stack in our DFT code, 10 runs (233 atoms): 379 to 1,025 s each on 16 vCPUs (AMD EPYC, Intel Xeon).", "melt, quench and vibrations of the glass with PET-MAD, on its energy's gradient, 6 runs (102 atoms): 2,949 to 3,103 s each on 4 vCPUs (AMD EPYC).", "r²SCAN relaxation of the glass in our DFT code, 6 runs (102 atoms): 189 to 676 s each on 16 vCPUs (AMD EPYC, Intel Xeon).", "levels of the glass in our DFT code, once with HSE06 and twice with dielectric-dependent PBE0, 6 runs (102 atoms): 336 to 571 s each on 16 vCPUs (AMD EPYC, Intel Xeon)."]}